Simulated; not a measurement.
{"defect": "S in place of Si", "place": "2.1 Å into the Si from interface 1, the (001) interface of Si₀.₇₅Ge₀.₂₅ under Si", "stack": "Si₀.₇₅Ge₀.₂₅ on Si(001)", "series": ["an impurity on one Si site of Si (at atom Si140) in a stack of Si₀.₇₅Ge₀.₂₅ on Si(001), by its element"], "model": "The clean cell has 240 atoms and is 12.2 × 12.2 Å in the plane. It repeats 17 Å of Si₀.₇₅Ge₀.₂₅ and 16 Å of Si, with no vacuum. The cell is a coherent (001) superlattice of 17 Å of Si₀.₇₅Ge₀.₂₅ and 16 Å of Si, with Si's r²SCAN lattice constant in the plane (a = 5.444 Å). The Si₀.₇₅Ge₀.₂₅ is compressed by 0.9%. The alloy is quasi-random, with nearly its mean composition in each plane, and its band edges are those of a small cell that was chosen to match larger random ones'. It was built from the ideal lattices, and r²SCAN relaxed its atoms and, with the alloy ordered, its period.", "method": "Plane-wave PAW DFT in our DFT code, with waves that fade out about a cutoff of 510 eV and end at 561, the one k-point (¼, ¼, ¼) and 0.01 eV of Gaussian smearing. The meta-GGA r²SCAN and the screened hybrid HSE06 each relaxed all the atoms, at a fixed lattice. The learned potential PET-MAD, which knows no charge, relaxed 46 starts near this site and proposed 10 forms. Rough neutral single points, and then the relaxed states' orbitals, suggested which charges could be stable with the Fermi level between about -0.3 and 1.1 eV on HSE06's scale below. No charge past ±4 was tried, nor past ±2 in a cell that differs from the clean one only by an O atom or an added H. r²SCAN relaxed the likeliest forms, and some that were built by rule, with the charge +2, +1 or 0. In each charge that it held, it also relaxed any new form among the lowest two that another learned potential found from those forms and 32 or more distortions. That search had two rounds, whose starts and forms are counted together, repeats included. The second had more and other distortions, and handed up to twice as many forms to r²SCAN. HSE06 relaxed the lowest of them and further starts, with the charge +2, +1 or 0. Each charge's lowest state was then solved again, in every functional, with a free spin and a search for lower electronic states. A charge counts only if it stays at the defect. Its periodic images are removed by this study's own solution of Komsa and Pasquarello's model, with a Gaussian charge and a fitted dipole between layers of calculated permittivity, lined up at the far atoms. As a check, HSE06 relaxed each state again in a cell of twice the area, without that search. A layer's band edges are calculated apart, in the same functional on a k-mesh, and lined up by the potential at its inner atoms. They are the bulk material's, and lack a thin layer's confinement, though a monolayer's are those of the lone sheet. A crystal's have r²SCAN's shift from spin–orbit coupling, which nothing else has, and a glass's lie in the tails of its bands. No energy has vibrations or temperature.", "known_errors": "Against 10 measured levels of dangling bonds at Si and SiC under SiO₂, HSE06 was 0.58 eV off on average (28% of the gap). That failed our check, as it did no better between like cases than predicting no change. On Si its +1/0 levels were on average 0.31 eV too low (28%), and its 0/−1 levels 0.13 eV too high (12%). On SiC those of a C adatom over a second-layer C, which may not be the measured centre, were 2.01 eV too high (62%). Against 46 measured levels of main-group defects in bulk crystals, placed in the middle of such stacks' channels, HSE06 gave a value for 43, and was 0.13 eV off on average (7% of the gap). That missed our marks, but beat predicting no change between like cases. Against 24 measured levels of transition metals placed likewise, HSE06 was 0.18 eV off on average (13% of the gap). That passed our check. Against 7 measured valence offsets of heterojunctions, HSE06 was 0.12 eV off on average (23% of their size). That missed our marks, but beat predicting no change between like cases. HSE06's isotropic hyperfine couplings were a median of 22% from 9 measured ones. That missed our marks, but beat predicting no change between like cases. This stack's HSE06 barrier for holes from Si₀.₇₅Ge₀.₂₅ into Si, as a mean over its interfaces, is 0.04 eV (21%) over the median of 4 laboratories' measurements. A 4×4 k-mesh moved r²SCAN's formation energies of seven defects by up to 0.03 eV (about 1%) in a stack on Si that is 12 Å wide, and a Si vacancy's by 0.18 eV (about 5%) in one of 11 Å. The search for forms had one round unless the method says two, and it can miss a lower one, above all in a glass. After one round, a harder search put some charge over 0.1 eV lower in r²SCAN in 18 of 70 random defects, by 0.55 eV on average (19% of those formation energies) and up to 1.3. After two, a third round did so in 8 of 50 others, by 0.47 eV on average (23% of those formation energies) and up to 1.0. A state with fewer than two unpaired electrons had our DFT code's light search for lower electronic states, and its standard one lowered none of 180 such states. In 139 defects, VASP's r²SCAN levels on the same structures differed by 0.02 eV on average (0.8% of the first layer's HSE06 gap).", "conventions": "Edges, levels and orbitals count from each functional's own valence edge of Si₀.₇₅Ge₀.₂₅, where that layer comes nearest to the defect. A formation energy has the Fermi level there, and exchanges atoms with orthorhombic S₈ and Si. A solid element has its r²SCAN structure, a dense k-mesh, and no spin unless it's Cr, Mn, Fe, Co or Ni. Atoms keep their numbers in the clean stack. The near atoms' places count from the defect's centre, with z across the layers. Each is at its periodic image nearest that, so a bond may cross the cell's edge. An IAO charge is an atom's charge in our DFT code's intrinsic atomic orbitals. A distortion includes any shift of whole layers against each other, which so small a cell can exaggerate.", "the_site_in_the_clean_stack_in_HSE06": {"atoms": [{"atom": "Si140", "bonds_angstrom": ["Si 2.354", "Si 2.355", "Si 2.359", "Si 2.362"], "bond_angles_degrees": [108.4, 109.5, 109.5, 109.5, 109.8, 110.1], "iao_charge": 0.0}]}, "band_edges_eV": {"HSE06": {"Si₀.₇₅Ge₀.₂₅": {"valence": 0.0, "conduction": 0.91}, "Si": {"valence": -0.26, "conduction": 0.86}}, "HISS": {"Si₀.₇₅Ge₀.₂₅": {"valence": 0.0, "conduction": 1.17}, "Si": {"valence": -0.28, "conduction": 1.12}}, "TASK": {"Si₀.₇₅Ge₀.₂₅": {"valence": 0.0, "conduction": 0.83}, "Si": {"valence": -0.25, "conduction": 0.75}}, "r²SCAN": {"Si₀.₇₅Ge₀.₂₅": {"valence": 0.0, "conduction": 0.57}, "Si": {"valence": -0.24, "conduction": 0.52}}, "G₀W₀ from HSE06, in the bulk crystal, on HSE06's scale, with no like correction to the defect's levels": {"known_error": "G₀W₀'s edges aren't shown to be better than the hybrids'. It has no vertex terms or vibrations, its gap of Si is 1.41 eV, or 26% over the 1.12 measured at room temperature, and a start from r²SCAN made seven crystals' gaps 6 to 15% narrower.", "Si₀.₇₅Ge₀.₂₅": {"valence": -0.55, "conduction": 0.62}, "Si": {"valence": -0.81, "conduction": 0.6}}}, "lowest held charges as the Fermi level rises through the gap of Si₀.₇₅Ge₀.₂₅": {"HSE06": ["+2", "+1", "0"], "HISS": ["+2", "+1", "0"], "TASK": ["+2", "+1", "0"], "r²SCAN": ["+1", "0"]}, "charge_transition_levels": [{"charges": "+2/+1", "eV": {"HSE06": 0.21, "HISS": 0.34, "TASK": 0.01, "r²SCAN": -0.03}, "against Si₀.₇₅Ge₀.₂₅": {"in the gap": ["HSE06", "HISS", "TASK"], "under the valence edge": ["r²SCAN"]}, "in_HSE06": {"both_charges_can_be_the_lowest": true, "mass_weighted_distortion_angstrom_root_u": 2.8, "note": "The two charges differ in their bonds, so the distortion and any relaxation energy include that rebonding, which may have a barrier.", "from the edges of Si₀.₇₅Ge₀.₂₅, eV": {"over_valence": 0.21, "under_conduction": 0.7}, "from the edges of Si, eV": {"over_valence": 0.48, "under_conduction": 0.65}, "at the fixed atoms of charge +2": {"vertical_level_eV": 0.31, "relaxation_energy_eV": 0.09}, "at the fixed atoms of charge +1": {"vertical_level_eV": -0.02, "relaxation_energy_eV": 0.24}, "eV in a cell of twice the area": 0.22}}, {"charges": "+1/0", "eV": {"HSE06": 0.69, "HISS": 1.02, "TASK": 0.61, "r²SCAN": 0.39}, "against Si₀.₇₅Ge₀.₂₅": {"in the gap": ["HSE06", "HISS", "TASK", "r²SCAN"]}, "in_HSE06": {"both_charges_can_be_the_lowest": true, "mass_weighted_distortion_angstrom_root_u": 0.8, "from the edges of Si₀.₇₅Ge₀.₂₅, eV": {"over_valence": 0.69, "under_conduction": 0.22}, "from the edges of Si, eV": {"over_valence": 0.95, "under_conduction": 0.17}, "at the fixed atoms of charge 0": {"vertical_level_eV": 0.66, "relaxation_energy_eV": 0.03}, "eV in a cell of twice the area": 0.7}}], "U = E(q+1) + E(q−1) − 2E(q), in eV, by q": {"+1": {"HSE06": 0.48, "HISS": 0.68, "TASK": 0.59, "r²SCAN": 0.42}}, "charge_states": [{"charge": "+2", "formation_energy_eV": {"HSE06": 0.81, "HISS": 0.56, "r²SCAN": 1.16}, "in_HSE06": {"net_spin_moment_mu_B": 0, "atoms": [{"atom": "S241", "bonds_angstrom": {"Si150": 2.411, "Si130": 2.421, "Si145": 2.426, "Si125": 2.436}, "bond_angles_degrees": [108.8, 109.4, 109.4, 109.5, 109.9, 109.9], "iao_charge": -0.08}], "new_bonds_angstrom": {"Si125–S241": 2.44, "Si130–S241": 2.42, "Si145–S241": 2.43, "Si150–S241": 2.41}, "largest_move_of_a_host_atom_angstrom": {"within 5 Å": 0.07, "beyond": 0.03}, "localised_orbitals": [{"eV": 0.28, "spin": "both", "filling": 0.0, "share_on_the_near_atoms": 0.59, "largest_shares": {"Si125": 0.1, "Si145": 0.09, "Si130": 0.08, "Si150": 0.08}}], "included_correction_for_periodic_images_eV": 0.22, "near_atoms_angstrom": {"S241": [-0.05, 0.12, -0.09], "Si150": [1.82, 0.74, 1.31], "Si130": [0.61, -1.76, -1.47], "Si145": [-1.92, -0.52, 1.31], "Si125": [-0.68, 2.0, -1.5], "Si152": [2.37, -1.14, 2.64], "Si132": [1.18, -3.54, -0.04], "Si160": [-1.24, -2.34, 2.64], "Si133": [3.59, 1.33, -0.13], "Si156": [1.13, 2.56, 2.64], "Si155": [-2.48, 1.35, 2.64], "Si135": [-3.7, -1.12, -0.13], "Ge120": [-1.29, -2.33, -2.81], "Si112": [2.4, -1.09, -2.83], "Si131": [-1.28, 3.76, -0.04], "Si116": [1.19, 2.52, -2.84], "Si115": [-2.52, 1.33, -2.82]}}, "change of HSE06's formation energy in a cell of twice the area, eV": 0.0}, {"charge": "+1", "formation_energy_eV": {"HSE06": 1.02, "HISS": 0.9, "r²SCAN": 1.13}, "in_HSE06": {"net_spin_moment_mu_B": 1, "atoms": [{"atom": "S241", "bonds_angstrom": {"Si150": 2.317, "Si130": 2.322, "Si145": 2.329}, "bond_angles_degrees": [111.8, 112.6, 112.9], "iao_charge": -0.15}, {"atom": "Si125", "bonds_angstrom": {"Si115": 2.308, "Si131": 2.311, "Si116": 2.315}, "bond_angles_degrees": [114.5, 114.9, 116.3], "iao_charge": -0.05, "iao_charge_in_the_clean_stack": 0.0}], "new_bonds_angstrom": {"Si130–S241": 2.32, "Si145–S241": 2.33, "Si150–S241": 2.32}, "largest_move_of_a_host_atom_angstrom": {"within 5 Å": 0.32, "beyond": 0.06}, "hirshfeld_spins": {"Si125": 0.39, "S241": 0.08}, "hyperfine_couplings_MHz": [{"atom": "Si125", "isotope": "Si-29", "isotropic": -184.4, "principal_values": [-297.6, -127.8, -127.8]}, {"atom": "S241", "isotope": "S-33", "isotropic": 153.6, "principal_values": [151.0, 151.1, 158.7]}, {"atom": "Si129", "isotope": "Si-29", "isotropic": -32.9, "principal_values": [-37.8, -31.4, -29.6]}, {"atom": "Si115", "isotope": "Si-29", "isotropic": 15.9, "principal_values": [15.2, 15.6, 16.8]}], "localised_orbitals": [{"eV": -0.03, "spin": "up", "filling": 1.0, "share_on_the_near_atoms": 0.63, "largest_shares": {"Si125": 0.33, "S241": 0.08}}], "included_correction_for_periodic_images_eV": 0.06, "near_atoms_angstrom": {"S241": [0.02, -0.06, 0.05], "Si150": [1.81, 0.65, 1.33], "Si130": [0.62, -1.79, -1.39], "Si145": [-1.86, -0.57, 1.32], "Si125": [-0.75, 2.19, -1.64], "Si152": [2.4, -1.17, 2.67], "Si132": [1.2, -3.59, -0.03], "Si160": [-1.24, -2.38, 2.67], "Si133": [3.57, 1.3, -0.12], "Si156": [1.14, 2.52, 2.61], "Si155": [-2.45, 1.33, 2.61], "Ge120": [-1.27, -2.3, -2.79], "Si135": [-3.67, -1.09, -0.12], "Si112": [2.38, -1.08, -2.8], "Si131": [-1.3, 3.8, -0.08], "Si116": [1.17, 2.57, -2.88], "Si115": [-2.54, 1.39, -2.86]}}, "change of HSE06's formation energy in a cell of twice the area, eV": 0.0, "higher_forms_without_the_electronic_search": {"r²SCAN": [{"eV_higher": 1.38, "net_spin_moment_mu_B": 1, "new_bonds_angstrom": {"Si125–S241": 2.3, "Si130–Si145": 2.47, "Si130–S241": 2.21, "Si150–S241": 2.29}, "broken_bonds_angstrom": {"Si112–Si130": 3.62}}]}}, {"charge": "0", "formation_energy_eV": {"HSE06": 1.71, "HISS": 1.92, "r²SCAN": 1.52}, "in_HSE06": {"net_spin_moment_mu_B": 0, "atoms": [{"atom": "S241", "bonds_angstrom": {"Si150": 2.35, "Si130": 2.361, "Si145": 2.376}, "bond_angles_degrees": [110.1, 111.4, 111.5], "iao_charge": -0.18}], "new_bonds_angstrom": {"Si130–S241": 2.36, "Si145–S241": 2.38, "Si150–S241": 2.35}, "largest_move_of_a_host_atom_angstrom": {"within 5 Å": 0.28, "beyond": 0.04}, "localised_orbitals": [{"eV": 0.6, "spin": "both", "filling": 1.0, "share_on_the_near_atoms": 0.56, "largest_shares": {"Si125": 0.2, "S241": 0.06, "Si145": 0.05, "Si130": 0.05}}], "included_correction_for_periodic_images_eV": 0.0, "near_atoms_angstrom": {"S241": [0.0, 0.0, 0.0], "Si150": [1.82, 0.66, 1.33], "Si130": [0.63, -1.79, -1.41], "Si145": [-1.89, -0.56, 1.33], "Si125": [-0.74, 2.16, -1.62], "Si152": [2.4, -1.16, 2.66], "Si160": [-1.25, -2.37, 2.66], "Si132": [1.2, -3.58, -0.04], "Si133": [3.57, 1.31, -0.12], "Si156": [1.14, 2.52, 2.61], "Ge120": [-1.26, -2.3, -2.78], "Si155": [-2.46, 1.32, 2.61], "Si135": [-3.67, -1.09, -0.11], "Si112": [2.38, -1.09, -2.81], "Si131": [-1.29, 3.79, -0.09], "Si116": [1.16, 2.57, -2.86], "Si115": [-2.53, 1.39, -2.84]}}, "change of HSE06's formation energy in a cell of twice the area, eV": 0.02}], "agreement_of_the_functionals": {"formation_energies_of_one_sign": "3 of 3"}, "run_times": ["r²SCAN relaxation in our DFT code (240 atoms): 38 s on 16 vCPUs (AMD EPYC).", "search of the defect's forms with the learned potential PET-MAD, 2 runs (240 atoms): 370 to 447 s each on 16 vCPUs (AMD EPYC).", "r²SCAN single point with a search for lower states in our DFT code (240 atoms): 121 s on 16 vCPUs (AMD EPYC).", "r²SCAN rough single points on the proposed forms in our DFT code, 2 runs (240 atoms): 38 to 129 s each on 16 vCPUs (AMD EPYC 9755).", "r²SCAN relaxation in our DFT code, 14 runs (240 atoms): 10 to 27 s each on one H100.", "relaxations with a learned potential, and not DFT, 6 runs (240 atoms): 5 to 11 s each on one shared H100.", "r²SCAN single point with a search for lower states in our DFT code, 3 runs (240 atoms): 12 to 17 s each on one H100.", "HSE06 relaxation in our DFT code, 2 runs (240 to 480 atoms): 15 to 34 s each on one H200.", "HSE06 single point with a search for lower states in our DFT code (240 atoms): 36 s on one H200.", "HSE06 relaxation in our DFT code, 6 runs (240 to 480 atoms): 19 to 63 s each on one H100.", "HSE06 single point with a search for lower states in our DFT code, 6 runs (240 atoms): 38 to 94 s each on one H100.", "HISS single point with a search for lower states in our DFT code, 3 runs (240 atoms): 54 to 77 s each on one H100.", "HISS single point with a search for lower states in our DFT code (240 atoms): 59 s on one H200.", "TASK single point with a search for lower states in our DFT code, 3 runs (240 atoms): 14 to 25 s each on one H100.", "TASK single point with a search for lower states in our DFT code (240 atoms): 140 s on 16 vCPUs (AMD EPYC)."]}